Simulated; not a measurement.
{"formula": "Hf2ZrC3", "space_group": "P-3m1", "property": "Bader charges", "method": {"name": "r²SCAN, with Bader's analysis of the density", "program": "our DFT code", "known_error": "In our tests on over 100 crystals, our DFT code's and VASP's mean charges of an element differed by 0.01 e in the median, and by about 0.3 e at most, in perchlorates, where our DFT code's match a calculation with all the electrons."}, "notes": ["A Bader charge is not an oxidation state: in a salt it's usually smaller, and in an alloy it also counts how the atoms share the space.", "Our own script averages the atoms' charges, and gives any maximum of the density on a bond between two like atoms of a non-metal or metalloid to those atoms.", "Electrons between the atoms, as in an electride, count as an atom's unless the density has a maximum there.", "The values leave out spin–orbit coupling."], "structure": {"cell": {"a": 3.298, "c": 8.08}, "sites": [["Hf", "2d", "1/3", "2/3", 0.3346], ["Zr", "1a", 0, 0, 0], ["C", "1b", 0, 0, 0.5], ["C", "2d", "1/3", "2/3", 0.8301]], "relaxed_in": "r²SCAN", "starting_structure": "a calculated one from the Open Quantum Materials Database"}, "values": {"mean_charges_e": {"Hf": 2.06, "Zr": 2.01, "C": -2.04}, "mean_basin_volumes_Å3": {"Hf": 11.2, "Zr": 11.3, "C": 14.1}}, "ground_state": {"method": "r²SCAN", "program": "our DFT code", "energy_above_hull_meV_per_atom": 3, "magnetic_order": "none"}, "run_times": {"this_property": ["Our DFT code, r²SCAN single point with Bader charges (6 atoms, 1,125 k-points): 14 s on 4 vCPUs (AMD EPYC)."]}}